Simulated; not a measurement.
{"material": "In5Bi3", "space_group": "I4/mcm (140)", "method": "Plane-wave PAW DFT in our DFT code, on a perfect, fully ordered crystal, which may really be disordered, or stable only at another pressure or temperature. The main method, r²SCAN, relaxed it at 0 K within its space group, and searched its primitive cell for a lower electronic or magnetic state. Its Fermi surface is in r²SCAN, PBEsol, LAK (the meta-GGA of Lebeda, Aschebrock and Kümmel), HSE06 and r²SCAN with spin–orbit coupling, all from that structure and any moments, with no further search. Spin–orbit coupling is left out unless it's named. The interpolated bands were cut into sheets at a row of energies, for a thermal mean at 295 K, and Chambers's formula was summed over the electrons' semiclassical orbits on them, without magnetic breakdown. Except in any section on phonons, the scattering isn't calculated. Every state is assumed to have either the same mean free path λ or the same relaxation time, whose size then cancels from the weak-field Hall coefficient. In r²SCAN, PBEsol, LAK, HSE06 and r²SCAN with spin–orbit coupling the sheets are the program's coarser ones, since the run with the usual ones failed. The Hall tensors for assumed scattering in r²SCAN, PBEsol, LAK, HSE06 and r²SCAN with spin–orbit coupling, at 295 K, and any bands' parts of them, come instead from further runs, in which our own code summed the weak-field limit of Chambers's formula over the sheets' triangles, with no orbits. Those sheets were cut at the usual accuracy, though in LAK, HSE06 and r²SCAN with spin–orbit coupling without the program's optional refinement.", "definitions": "The Hall tensor R is that of E = (R B) × J, and is negative for electrons. Its mean is a third of its trace. The Hall density is 1/|eR|, from that mean, and counts the carriers only for a single round pocket. ρλ is the resistivity times an equal path, and its mean is that of the mean conductivity. The Hall mobility is the size of the mean R over the mean resistivity, so in an anisotropic metal it mixes directions. It's left out where the anisotropy is extreme, or puts it above the mobility for every choice of axes. The ballistic conductance is per area of the named plane. x lies along a, y in the plane of a and b, and z at right angles to both.", "tests": "Our tests, as shares of a Hall tensor's largest component (or of 0.5e-10 m³/C, if that is more), for assumed scattering: in the main method, finer meshes and sheets moved about 4,000 metals' tensors at 0 K by a median 0.3%, about one in 100 by over 10%, and the worst by 56%. Our own sum over the triangles stands in for the orbits where the usual sheets failed, where ρλ differs over tenfold between directions, or where the tensors at 0 and 295 K lie very far apart. In PBEsol, VASP with BoltzTraP2 repeated 131 cells of up to 8 atoms within a median 2.5% for equal paths and 5% for equal times, though a tenth were over about 20% off, and the worst 73%. The finer settings moved the mean transverse magnetoresistance at 100 T nm by a median 0.3% of itself and up to 20%, where it's over 0.001%. HSE06's k-mesh is twice as coarse as the others', and neither it nor the phonons' meshes were tested.", "lab_check": "Our Hall coefficients missed their lab check, which was fixed beforehand for equal paths. In 15 nonmagnetic compounds at room temperature, two of them silicides and none an aluminide, the main method's differed from the measured ones by a median 59%, with one sign wrong, and 5 of 14 elements' signs were wrong too. For equal times the compounds' differed by 57%, with no sign wrong. With the phonons' own scattering they differed by 39%, with no sign wrong, in the 14 that gave a value. Most of the measurements are of films or were read off figures, and three doubtful ones were left out. Other studies of three of our worst misses, which we looked for only afterwards, differ from those used by up to tenfold and lie nearer to ours, so these figures may overstate our errors up to twofold.", "series": ["The Bi–In system: Hall coefficients"], "doubts": ["Dispersion may matter to its structure, and was left out, so any weakly bound layers or chains may lie too far apart.", "Some of these results are doubtful; see the notes after them."], "with_the_phonons'_scattering": "Its phonons weren't calculated, so its stability is unchecked too.", "Hall_coefficient_at_295_K_for_assumed_scattering_1e-10_m3_C": {"r²SCAN": {"equal_mean_free_paths": {"field along a": -3.74, "field along c": -0.082, "mean": -2.52}, "equal_relaxation_times": {"field along a": -4.2, "field along c": 0.555, "mean": -2.61}}, "PBEsol": {"equal_mean_free_paths": {"field along a": -2.98, "field along c": 0.183, "mean": -1.92}, "equal_relaxation_times": {"field along a": -2.87, "field along c": 0.261, "mean": -1.83}}, "LAK": {"equal_mean_free_paths": {"field along a": -4.62, "field along c": -0.875, "mean": -3.37}, "equal_relaxation_times": {"field along a": -6.46, "field along c": 0.76, "mean": -4.06}}, "HSE06": {"equal_mean_free_paths": {"field along a": -4.0, "field along c": -0.839, "mean": -2.95}, "equal_relaxation_times": {"field along a": -4.7, "field along c": -0.148, "mean": -3.18}}, "r²SCAN with spin–orbit coupling": {"equal_mean_free_paths": {"field along a": -16.6, "field along c": 1.83, "mean": -10.5}, "equal_relaxation_times": {"field along a": -18.3, "field along c": 9.17, "mean": -9.16}}}, "its_mean_for_equal_paths": {"sign": "All 5 methods with a value have it negative, though they share that assumption.", "range_across_methods_1e-10_m3_C": 8.58, "as_percent_of_their_mean_size": 200.0}, "from_that_mean": {"r²SCAN": {"sign": "as of electrons", "Hall_density_1e22_per_cm3": 2.48, "Hall_density_per_atom": 0.715, "Hall_mobility_for_each_nm_of_path_cm2_V_s": 1.33}, "PBEsol": {"sign": "as of electrons", "Hall_density_1e22_per_cm3": 3.25, "Hall_density_per_atom": 0.938, "Hall_mobility_for_each_nm_of_path_cm2_V_s": 1.08}, "LAK": {"sign": "as of electrons", "Hall_density_1e22_per_cm3": 1.85, "Hall_density_per_atom": 0.535, "Hall_mobility_for_each_nm_of_path_cm2_V_s": 1.69}, "HSE06": {"sign": "as of electrons", "Hall_density_1e22_per_cm3": 2.12, "Hall_density_per_atom": 0.611, "Hall_mobility_for_each_nm_of_path_cm2_V_s": 1.56}, "r²SCAN with spin–orbit coupling": {"sign": "as of electrons", "Hall_density_1e22_per_cm3": 0.596, "Hall_density_per_atom": 0.172, "Hall_mobility_for_each_nm_of_path_cm2_V_s": 3.42}}, "by_band_in_r²SCAN_for_equal_paths": {"about": "The bands near the Fermi level, upwards in energy, but for those with next to no part. Two that a screw axis sticks together on a face of the zone count as one.", "bands": [{"percent_of_the_conductivity": 0.0, "part_of_the_mean_Hall_coefficient_1e-10_m3_C": 0.023}, {"percent_of_the_conductivity": 1.9, "part_of_the_mean_Hall_coefficient_1e-10_m3_C": 0.934}, {"percent_of_the_conductivity": 11.0, "part_of_the_mean_Hall_coefficient_1e-10_m3_C": 2.6}, {"percent_of_the_conductivity": 34.0, "part_of_the_mean_Hall_coefficient_1e-10_m3_C": 6.43}, {"percent_of_the_conductivity": 51.1, "part_of_the_mean_Hall_coefficient_1e-10_m3_C": -10.7}, {"percent_of_the_conductivity": 1.9, "part_of_the_mean_Hall_coefficient_1e-10_m3_C": -1.77}]}, "magnetoresistance": {"about": "The rise of the resistivity in a field, in % and to no finer than 0.001, for equal paths. It depends only on the field times the path. A mean is over fields and currents along x, y and z. These values have no lab check.", "transverse_mean": {"r²SCAN": {"100 T nm": 11.0, "1000 T nm": 200.0}, "PBEsol": {"100 T nm": 11.0, "1000 T nm": 190.0}, "LAK": {"100 T nm": 11.0, "1000 T nm": 190.0}, "HSE06": {"100 T nm": 11.0, "1000 T nm": 200.0}, "r²SCAN with spin–orbit coupling": {"100 T nm": 5.1, "1000 T nm": 110.0}}, "longitudinal_mean": {"r²SCAN": {"100 T nm": 6.3, "1000 T nm": 63.0}, "PBEsol": {"100 T nm": 6.6, "1000 T nm": 62.0}, "LAK": {"100 T nm": 5.5, "1000 T nm": 56.0}, "HSE06": {"100 T nm": 6.2, "1000 T nm": 62.0}, "r²SCAN with spin–orbit coupling": {"100 T nm": 2.7, "1000 T nm": 36.0}}, "in_r²SCAN_at_100_T_nm": {"field along x": {"current along x": 6.1, "current along y": 9.9, "current along z": 12.0}, "field along y": {"current along x": 9.9, "current along y": 6.2, "current along z": 12.0}, "field along z": {"current along x": 12.0, "current along y": 12.0, "current along z": 6.5}}}, "Fermi_surface": {"r²SCAN": {"rho_lambda_1e-16_ohm_m2": {"along a": 17.3, "along c": 23.3, "mean": 18.9}, "mean_speed_1e5_m_s": 6.35, "ballistic_conductance_1e15_S_m2": {"(001)": 0.336, "(100)": 0.42, "(110)": 0.405, "(101)": 0.403, "(111)": 0.404}}, "PBEsol": {"rho_lambda_1e-16_ohm_m2": {"along a": 16.2, "along c": 22.5, "mean": 17.9}, "mean_speed_1e5_m_s": 6.21, "ballistic_conductance_1e15_S_m2": {"(001)": 0.348, "(100)": 0.449, "(110)": 0.429, "(101)": 0.43, "(111)": 0.428}}, "LAK": {"rho_lambda_1e-16_ohm_m2": {"along a": 18.4, "along c": 24.2, "mean": 20.0}, "mean_speed_1e5_m_s": 6.49, "ballistic_conductance_1e15_S_m2": {"(001)": 0.32, "(100)": 0.394, "(110)": 0.383, "(101)": 0.381, "(111)": 0.384}}, "HSE06": {"rho_lambda_1e-16_ohm_m2": {"along a": 17.2, "along c": 24.0, "mean": 19.0}, "mean_speed_1e5_m_s": 6.98, "ballistic_conductance_1e15_S_m2": {"(001)": 0.331, "(100)": 0.424, "(110)": 0.406, "(101)": 0.404, "(111)": 0.404}}, "r²SCAN with spin–orbit coupling": {"rho_lambda_1e-16_ohm_m2": {"along a": 28.2, "along c": 37.2, "mean": 30.7}, "mean_speed_1e5_m_s": 4.6, "ballistic_conductance_1e15_S_m2": {"(001)": 0.213, "(100)": 0.254, "(110)": 0.258, "(101)": 0.246, "(111)": 0.251}}}, "at_0_K": {"Hall_coefficient_1e-10_m3_C": {"r²SCAN": {"equal_mean_free_paths": {"field along a": -5.05, "field along c": -0.141, "mean": -3.42}, "equal_relaxation_times": {"field along a": -2.88, "field along c": 0.373, "mean": -1.79}}}, "largest_change_of_a_component_with_finer_meshes_and_sheets_in_r²SCAN": {"equal_mean_free_paths": {"1e-10_m3_C": 0.43, "percent_of_the_largest_component": 8.5}, "equal_relaxation_times": {"1e-10_m3_C": 0.065, "percent_of_the_largest_component": 2.3}}}, "copper_calculated_likewise": {"Hall_coefficient_at_295_K_1e-10_m3_C": {"with_the_phonons'_scattering": {"r²SCAN": -0.399, "PBEsol": -0.389, "RPBE": -0.477}, "equal_mean_free_paths": {"r²SCAN": -0.357, "PBEsol": -0.358, "LAK": -0.35, "HSE06": -0.375}, "equal_relaxation_times": {"r²SCAN": -0.452, "PBEsol": -0.453, "LAK": -0.444, "HSE06": -0.472}}, "transverse_magnetoresistance_at_100_T_nm_percent": {"r²SCAN": 0.027, "PBEsol": 0.027, "LAK": 0.027, "HSE06": 0.028}}, "structure_in_r²SCAN": {"conventional_cell": {"lengths_A": [8.4433, 8.4433, 12.9618], "angles_deg": [90.0, 90.0, 90.0]}, "primitive_vectors_A": [[-4.2217, 4.2217, 6.4809], [4.2217, -4.2217, 6.4809], [4.2217, 4.2217, -6.4809]], "fractional_sites": [["In", 0.0, 0.0, 0.0], ["In", 0.5, 0.5, 0.0], ["In", 0.8095, 0.3095, 0.7891], ["In", 0.5204, 0.0204, 0.2109], ["In", 0.3095, 0.5204, 0.5], ["In", 0.0204, 0.8095, 0.5], ["In", 0.9796, 0.1905, 0.5], ["In", 0.6905, 0.4796, 0.5], ["In", 0.4796, 0.9796, 0.7891], ["In", 0.1905, 0.6905, 0.2109], ["Bi", 0.25, 0.25, 0.0], ["Bi", 0.75, 0.75, 0.0], ["Bi", 0.8445, 0.3445, 0.1889], ["Bi", 0.1555, 0.6555, 0.8111], ["Bi", 0.3445, 0.1555, 0.5], ["Bi", 0.6555, 0.8445, 0.5]]}, "notes_on_the_results": {"doubts": ["In HSE06 the program warned of a possible lower state, with a gap or unpaired spins, though true metals can get that warning too. None was searched for.", "For a field along at least one axis, the Hall coefficient's sign depends on the scattering.", "At 0 K, finer settings move r²SCAN's Hall tensor for equal paths by over 5% of its largest component.", "In r²SCAN its bands' parts of the mean Hall coefficient for equal paths nearly cancel, so unequal scattering could change even its sign."]}, "run_times": ["relaxation of the crystal in our DFT code, with no result as it ran out of memory: 1,015 s on 32 vCPUs (Intel Xeon).", "r²SCAN relaxation of the crystal, with a search for lower electronic states, in our DFT code (16 atoms): 107 s on one H100.", "r²SCAN Fermi sheets at 295 K, with their orbits in a magnetic field, in our DFT code, in which at least one calculation stopped for want of memory, 2 runs: 85 to 232 s each on 16 vCPUs (AMD EPYC, Intel Xeon).", "r²SCAN Fermi sheets at 295 K, with their orbits in a magnetic field, in our DFT code (16 atoms): 223 s on 32 vCPUs (AMD EPYC).", "r²SCAN Fermi sheets at 0 K, with their orbits in a magnetic field, in our DFT code, 2 runs (16 atoms): 97 to 144 s each on 16 vCPUs (AMD EPYC).", "PBEsol Fermi sheets at 295 K, with their orbits in a magnetic field, in our DFT code, in which at least one calculation stopped for want of memory, 2 runs: 97 to 150 s each on 16 vCPUs (AMD EPYC).", "PBEsol Fermi sheets at 295 K, with their orbits in a magnetic field, in our DFT code (16 atoms): 119 s on 32 vCPUs (AMD EPYC).", "LAK Fermi sheets at 295 K, with their orbits in a magnetic field, in our DFT code, in which at least one calculation stopped for want of memory, 2 runs: 93 to 109 s each on 16 vCPUs (AMD EPYC).", "LAK Fermi sheets at 295 K, with their orbits in a magnetic field, in our DFT code (16 atoms): 229 s on 32 vCPUs (Intel Xeon).", "HSE06 Fermi sheets at 295 K, with their orbits in a magnetic field, in our DFT code, in which at least one calculation stopped for want of memory, 2 runs: 119 to 285 s each on 16 vCPUs (Intel Xeon).", "HSE06 Fermi sheets at 295 K, with their orbits in a magnetic field, in our DFT code (16 atoms): 171 s on 32 vCPUs (Intel Xeon).", "r²SCAN with spin–orbit coupling Fermi sheets at 295 K, with their orbits in a magnetic field, in our DFT code, in which at least one calculation stopped for want of memory: 913 s on 16 vCPUs (Intel Xeon).", "r²SCAN with spin–orbit coupling Fermi sheets at 295 K, with their orbits in a magnetic field, in our DFT code (16 atoms): 219 s on 16 vCPUs (Intel Xeon).", "r²SCAN Fermi sheets at 295 K, for the sum over their triangles, in our DFT code, in which at least one calculation stopped for want of memory: 134 s on 16 vCPUs (Intel Xeon).", "r²SCAN Fermi sheets at 295 K, for the sum over their triangles, in our DFT code, in which at least one calculation stopped for want of memory: 49 s on 32 vCPUs (AMD EPYC).", "r²SCAN Fermi sheets at 295 K, for the sum over their triangles, in our DFT code (16 atoms): 1,773 s on 32 vCPUs (AMD EPYC).", "PBEsol Fermi sheets at 295 K, for the sum over their triangles, in our DFT code, in which at least one calculation stopped for want of memory, 2 runs: 106 to 116 s each on 16 vCPUs (AMD EPYC, Intel Xeon).", "PBEsol Fermi sheets at 295 K, for the sum over their triangles, in our DFT code, in which at least one calculation stopped for want of memory, 2 runs: 48 to 67 s each on 32 vCPUs (AMD EPYC).", "PBEsol Fermi sheets at 295 K, for the sum over their triangles, in our DFT code, 2 runs (16 atoms): 212 to 908 s each on 32 vCPUs (AMD EPYC, Intel Xeon).", "LAK Fermi sheets at 295 K, for the sum over their triangles, in our DFT code, in which at least one calculation stopped for want of memory: 239 s on 16 vCPUs (Intel Xeon).", "LAK Fermi sheets at 295 K, for the sum over their triangles, in our DFT code, in which at least one calculation stopped for want of memory: 54 s on 32 vCPUs (AMD EPYC).", "LAK Fermi sheets at 295 K, for the sum over their triangles, in our DFT code (16 atoms): 94 s on 32 vCPUs (AMD EPYC).", "HSE06 Fermi sheets at 295 K, for the sum over their triangles, in our DFT code, in which at least one calculation stopped for want of memory: 231 s on 16 vCPUs (Intel Xeon).", "HSE06 Fermi sheets at 295 K, for the sum over their triangles, in our DFT code, in which at least one calculation stopped for want of memory: 351 s on 32 vCPUs (AMD EPYC).", "HSE06 Fermi sheets at 295 K, for the sum over their triangles, in our DFT code (16 atoms): 123 s on 32 vCPUs (AMD EPYC).", "r²SCAN with spin–orbit coupling Fermi sheets at 295 K, for the sum over their triangles, in our DFT code, in which at least one calculation stopped for want of memory: 230 s on 16 vCPUs (Intel Xeon).", "r²SCAN with spin–orbit coupling Fermi sheets at 295 K, for the sum over their triangles, in our DFT code (16 atoms): 187 s on 32 vCPUs (Intel Xeon)."]}